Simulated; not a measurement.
{"formula": "Mg7Ag3", "space_group": "C2/m", "property": "electric field gradients and quadrupole couplings", "method": {"name": "r²SCAN", "program": "dft", "known_error": "In our tests on 74 crystals, 83 quadrupole couplings of various elements lay typically 10% from the measured ones, and within 25% four times in five, though small ones can be far off."}, "notes": ["The gradients are for atoms at rest. Vzz is the tensor's principal value of largest size. A coupling is the size of eQVzz/h, for the isotope's tabulated quadrupole moment Q (Stone, IAEA, INDC(NDS)-0833, 2021). A site's number counts its element's sites in the structure's order."], "caution": "Some of these results are doubtful; see the notes after them.", "structure": {"cell": {"a": 14.498, "b": 4.734, "c": 5.929, "beta": 105.51}, "sites": [["Mg", "2a", 0, 0, 0], ["Mg", "4i", 0.1991, 0, 0.6955], ["Mg", "4i", 0.3796, 0, 0.0994], ["Mg", "4i", 0.4039, 0, 0.6169], ["Ag", "2c", 0, 0, 0.5], ["Ag", "4i", 0.1945, 0, 0.2099]], "relaxed_in": "r²SCAN", "starting_structure": "a calculated one from the Alexandria database"}, "values": {"sites": {"Mg1": {"Vzz_1e21_V_per_m2": -0.95, "asymmetry": 0.19, "Vzz_axis": "towards a neighbouring Ag", "isotope": "25Mg", "quadrupole_coupling_size_MHz": 4.59, "highest_NQR_line_MHz": 1.37}, "Mg2": {"Vzz_1e21_V_per_m2": 0.79, "asymmetry": 0.16, "Vzz_axis": "towards a neighbouring Ag", "isotope": "25Mg", "quadrupole_coupling_size_MHz": 3.78, "highest_NQR_line_MHz": 1.13}, "Mg3": {"Vzz_1e21_V_per_m2": -0.45, "asymmetry": 0.52, "Vzz_axis": "towards a neighbouring Mg", "isotope": "25Mg", "quadrupole_coupling_size_MHz": 2.15, "highest_NQR_line_MHz": 0.616}, "Mg4": {"Vzz_1e21_V_per_m2": 0.54, "asymmetry": 0.14, "Vzz_axis": "towards a neighbouring Mg", "isotope": "25Mg", "quadrupole_coupling_size_MHz": 2.62, "highest_NQR_line_MHz": 0.783}, "Ag1": {"Vzz_1e21_V_per_m2": 1.94, "asymmetry": 0.7}, "Ag2": {"Vzz_1e21_V_per_m2": 3.32, "asymmetry": 0.29}}}, "ground_state": {"method": "r²SCAN", "program": "dft", "energy_above_hull_meV_per_atom": 22, "magnetic_order": "none"}, "notes_on_the_results": {"notes": ["At Ag1 and Ag2, a coarser mesh of k-points may change the gradient by up to a quarter, or by 0.04 × 10²¹ V/m² where it is small.", "The remaining notes are on the crystal's structure and ground state.", "Learned potentials relaxed some other structures of this formula and put them higher, and DFT didn't calculate them, so one may still be lower."]}, "run_times": {"this_property": ["r²SCAN single point with electric field gradients, 2 runs (10 atoms): 21 s (1,125 k-points) and 34 s (2,100 k-points) on 16 vCPUs (AMD EPYC)."]}}